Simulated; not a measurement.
{"formula": "Y2PdPt2", "space_group": "P4/mbm", "property": "plasma frequency and Fermi velocity", "method": {"name": "r²SCAN", "program": "The DFT code and BoltzTraP2 26.3.1", "known_error": "In our tests on 28 metals, its plasma frequencies missed the measured ones by 13% in the median and were mostly too high, most of all in the magnets Fe and FeSn, at 1.7 and 2.6 times the measured."}, "notes": ["BoltzTraP2 interpolated the bands from 672 irreducible k-points. The sums over the Fermi surface are at 300 K, without spin–orbit coupling. The plasma frequency is Drude's, unscreened. All electrons are taken to have one mean free path λ, which isn't calculated. Correlations that make electrons heavier are left out."], "structure": {"cell": {"a": 7.498, "c": 3.697}, "sites": [["Y", "4g", 0.1736, 0.6736, 0], ["Pd", "2b", 0, 0, 0.5], ["Pt", "4h", 0.3697, 0.8697, 0.5]], "relaxed_in": "r²SCAN", "starting_structure": "a calculated one from the Alexandria database"}, "values": {"plasma_frequency_eV": 4.07, "rms_fermi_velocity_1e5_m_per_s": 5.63, "resistivity_times_mean_free_path_1e-16_ohm_m2": 18.3, "lowest_plasma_frequency_eV": 4.05, "highest_plasma_frequency_eV": 4.12, "resistivity_times_mean_free_path_along_best_axis_1e-16_ohm_m2": 17.1, "resistivity_times_mean_free_path_along_worst_axis_1e-16_ohm_m2": 21.2}, "ground_state": {"method": "r²SCAN", "program": "dft", "energy_above_hull_meV_per_atom": 76, "magnetic_order": "none"}, "notes_on_the_results": {"notes": ["The plasma frequency is 4.05 eV in the ab plane and 4.12 along c, with a root mean square of 4.07. On their own k-mesh, these sums have 0.42 states per eV and atom at the Fermi level.", "The resistivity times λ is 17.1 × 10⁻¹⁶ Ω m² in the ab plane and 21.2 along c, with a harmonic mean of 18.3."]}, "run_times": {"this_property": ["r²SCAN single point with band energies (10 atoms, 216 k-points, bands at 48 k-points): 20 s on 4 vCPUs (Intel Xeon).", "r²SCAN single point with band energies, 6 runs (10 atoms, 216 k-points): from 14 s to 42 s (both of those: bands at 320 k-points) on 16 vCPUs, summing to 2.6 min.", "BoltzTraP2, band interpolation and Boltzmann transport, 4 runs (10 atoms, 6 bands): from 5 s (48 irreducible k-points) to 9 s (672 irreducible k-points) on 4 vCPUs (AMD EPYC), summing to 26 s.", "Together these used 44 vCPU-minutes."]}}